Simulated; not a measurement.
{"formula": "NiPt3", "space_group": "I4/mmm", "property": "electric field gradients and quadrupole couplings", "method": {"name": "r²SCAN", "program": "our DFT code", "known_error": "These runs use our DFT code's usual PAW data, as the ground state did."}, "notes": ["The gradients are for atoms at rest. Vzz is the tensor's principal value of largest size. A coupling is the size of eQVzz/h, for the isotope's tabulated quadrupole moment Q (Stone, IAEA, INDC(NDS)-0833, 2021). A site's number counts its element's sites in the structure's order.", "Spin–orbit coupling is left out, which can move the gradients at and beside Pt. In our tests it moved some heavy elements' by next to nothing, and Bi's in Bi₂Se₃ by over half.", "The gradients are those of the magnetic state, whose order, uneven filling of the orbitals or slight distortion can give a site a gradient or an asymmetry that the structure's symmetry forbids. Where it makes a site's atoms differ, the largest is given. An NQR line leaves out the hyperfine field of that order, which would split it.", "The remaining notes are on the crystal's structure and ground state.", "r²SCAN can give a metal moments that are too large, or that the real one lacks, and can choose the wrong order."], "caution": "Some of these results are doubtful; see the notes after them.", "values": {"sites": {"Ni": {"Vzz_1e21_V_per_m2": -1.68, "asymmetry": 0.0, "isotope": "61Ni", "quadrupole_coupling_size_MHz": 6.57, "highest_NQR_line_MHz": 3.28}, "Pt1": {"Vzz_1e21_V_per_m2": -5.18, "asymmetry": 0.0, "Vzz_axis": "along c"}, "Pt2": {"Vzz_1e21_V_per_m2": 1.51, "asymmetry": 0.0, "Vzz_axis": "along c"}}}, "structure": {"cell": {"a": 3.852, "c": 7.719}, "sites": [["Ni", "2a", 0, 0, 0], ["Pt", "2b", 0, 0, 0.5], ["Pt", "4d", 0, 0.5, 0.25]], "relaxed_in": "r²SCAN", "starting_structure": "a calculated one from the Alexandria database"}, "ground_state": {"method": "r²SCAN", "program": "our DFT code", "energy_above_hull_meV_per_atom": 40, "magnetic_order": "ferromagnetic"}, "notes_on_the_results": {"notes": ["By Löwdin's projections in our DFT code, Pt1's d orbitals hold 8.96 electrons, and dxy + dx²−y² − (dxz + dyz)/2 − dz² is +0.05, with z along the axis of Vzz; Pt2's d orbitals hold 8.97 electrons, and dxy + dx²−y² − (dxz + dyz)/2 − dz² is −0.05, with z along the axis of Vzz. These counts move charge from anions to cations, so they compare only between sites with like neighbours, and to about 0.03 electron. A positive imbalance makes Vzz more positive, but uneven p orbitals, which aren't counted, often outweigh it.", "The gradient at Pt1 and Pt2 is what is left of large parts that cancel.", "The gradient at Ni is less sure than the known error says. In our repeats of gradients over 0.3 × 10²¹ V/m² that passed our other checks, our DFT code's and VASP's sizes differed by over a quarter at 17 of 48 sites of Ni, against 4% of the sites of most other elements.", "At Ni, a coarser mesh of k-points may change the gradient by up to a quarter, or by 0.04 × 10²¹ V/m² where it is small.", "We haven't compared a gradient at Pt1 and Pt2 with measurement, so the known error doesn't cover it.", "The remaining notes are on the crystal's structure and ground state.", "Another structure of this formula, one built by analogy with a form of CoPt₃, in space group R-3m, lies 36 meV per atom below the crystal."]}, "run_times": {"this_property": ["Our DFT code, r²SCAN single point with electric field gradients (4 atoms, 18,000 k-points, spin-polarised): 69 s on 16 vCPUs (Intel Xeon).", "Our DFT code, r²SCAN single point with electric field gradients on a coarser k-mesh as a check (4 atoms, 6,615 k-points, spin-polarised): 3.9 min on 4 vCPUs (Intel Xeon).", "Our DFT code, r²SCAN single point (4 atoms, 3,456 k-points, spin-polarised): 72 s on 4 vCPUs (AMD EPYC).", "Together these used 39 vCPU-minutes."]}}